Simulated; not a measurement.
{"formula": "SrPd5Bi2", "space_group": "Immm", "property": "Bader charges", "method": {"name": "r²SCAN, with Bader's analysis of the density", "program": "our DFT code", "known_error": "In our tests on over 100 crystals, our DFT code's and VASP's mean charges of an element differed by 0.01 e in the median, and by about 0.3 e at most, in perchlorates, where our DFT code's match a calculation with all the electrons."}, "notes": ["Sites are numbered by element in the order of the structure's list, and are given only where an element's atoms differ by 0.05 e or more.", "A Bader charge is not an oxidation state: in a salt it's usually smaller, and in an alloy it also counts how the atoms share the space.", "Our own script averages the atoms' charges, and gives any maximum of the density on a bond between two like atoms of a non-metal or metalloid to those atoms.", "Electrons between the atoms, as in an electride, count as an atom's unless the density has a maximum there.", "The values leave out spin–orbit coupling."], "structure": {"cell": {"a": 4.23, "b": 7.084, "c": 11.426}, "sites": [["Sr", "2a", 0, 0, 0], ["Pd", "2d", 0.5, 0, 0.5], ["Pd", "8l", 0, 0.1939, 0.3778], ["Bi", "4j", 0.5, 0, 0.2623]], "relaxed_in": "r²SCAN", "starting_structure": "a calculated one from the Alexandria database"}, "values": {"mean_charges_e": {"Sr": 1.43, "Pd": -0.41, "Bi": 0.31}, "charges_of_unlike_sites_e": {"Pd1": -0.28, "Pd2": -0.44}, "mean_basin_volumes_Å3": {"Sr": 19.6, "Pd": 20.5, "Bi": 24.5}}, "ground_state": {"method": "r²SCAN", "program": "our DFT code", "energy_above_hull_meV_per_atom": 70, "magnetic_order": "none"}, "run_times": {"this_property": ["Our DFT code, r²SCAN single point with Bader charges (8 atoms, 540 k-points): 32 s on 4 vCPUs (AMD EPYC)."]}}